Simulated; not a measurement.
{"formula": "ScGaI4", "space_group": "C2/m", "property": "refractive index and optical absorption", "method": {"name": "r²SCAN+rVV10 by independent particles, moved to HSE06's gap, without excitons, local fields, phonons or spin–orbit coupling", "program": "dft", "known_error": "In our tests on 54 crystals with direct gaps over 1.2 eV, it missed the refractive index measured below the gap by 3% on average, while Abbe numbers were about a quarter too high, and absorption near the edge was often only half the measured."}, "notes": ["Local fields would lower the index and the absorption most for light polarised perpendicular to its layers. In our tests on four layered semiconductors, that index less the one within the layers was 0.2 to 0.6 too high, so a large birefringence may be half the real one, and a small one many times too small or of the wrong sign. If p, d or f levels of I form a band edge, spin–orbit coupling mixes them, which can brighten a weak or forbidden transition, though not one that parity forbids, and can shrink the spread between polarisations.", "The onsets share the error of HSE06's gap. In our tests on 31 oxides and halides of Zn, Cd, Ga, In, Ge, Sn or Sb, HSE06's gap was nearly always narrower than the measured one, by 0.55 eV on average.", "Coordinates of k are in the reciprocal axes of the conventional cell."], "caution": "Some of these results are doubtful; see the notes after them.", "values": {"refractive_index_at_long_wavelengths": 2.45, "electronic_permittivity": 5.98, "refractive_index_at_589_nm": 3.0, "refractive_index_at_589_nm_by_polarisation": {"nearly perpendicular to the bc plane": 2.41, "along b": 2.9, "at 3° from c": 3.58}, "birefringence_at_long_wavelengths": 0.389, "birefringence_at_589_nm": 1.176, "abbe_number": null, "onset_of_direct_absorption_at_1_per_μm_eV": 1.97, "onset_above_band_gap_eV": 0.81, "onset_of_direct_absorption_at_10_per_μm_eV": 2.31, "direct_absorption_at_589_nm_per_μm": 3.4, "efficiency_of_an_ideal_solar_cell_0.5_μm_thick_by_direct_absorption_percent": 12.7}, "structure": {"cell": {"a": 15.279, "b": 4.228, "c": 7.828, "beta": 118.25}, "sites": [["Sc", "2a", 0, 0, 0], ["Ga", "2d", 0, 0.5, 0.5], ["I", "4i", 0.1241, 0, 0.8236], ["I", "4i", 0.3753, 0, 0.7334]], "relaxed_in": "r²SCAN+rVV10", "starting_structure": "a calculated one from the Alexandria database"}, "ground_state": {"method": "r²SCAN+rVV10", "program": "dft", "energy_above_hull_meV_per_atom": 60, "magnetic_order": "none"}, "notes_on_the_results": {"notes": ["Every transition is moved up by 0.56 eV, which makes the least direct gap 1.18 eV, as in HSE06. That is also its band gap, to within 0.02 eV.", "The transition across r²SCAN+rVV10's least direct gap, at the zone-boundary point k = (0, 0, 0.5), is forbidden or nearly so: its Kane energy 2|p|²/m is under 0.01 eV. The first transition at that point whose mean Kane energy is 1 eV or more lies 0.77 eV higher.", "Direct absorption that is under 1 per μm, but can still matter in a thick piece, begins at the least direct gap of 1.18 eV.", "Some polarisation reaches 1 per μm at 1.95 eV, and at 2.60 eV all of them do, a spread of 0.65 eV. The first polarisation lies along b and the last perpendicular to the bc plane, 90° apart.", "Up to 8 eV, the mean ε₂, smoothed by 0.1 eV, has peaks of 6.5 at 2.5 eV and 8.6 at 5.8 eV.", "Light of 589 nm lies above the direct gap, so the index there is the real part of a complex one, which we haven't tested and which can change fast with the wavelength. The mean index doesn't rise from 656 nm to 486, where it is 2.81 and 2.59, so it has no Abbe number.", "Sunlight (AM1.5G) offers 41.7 mA/cm² above the band gap of 1.17 eV, of which a film 500 nm thick on a mirror, with no reflection at its front, absorbs 16.3. With only the radiative loss of a perfect absorber with that gap, a film's efficiency would be 12.7%.", "Spin–orbit coupling, which is left out, narrows the least direct gap by 0.06 eV, and may move the onsets by as much.", "The remaining notes are on the crystal's structure and ground state.", "At its size, the gap in r²SCAN+rVV10 is typically 20 to 40% too narrow, by our tests, and can be under half the real one."]}, "run_times": {"this_property": ["HSE06 single point with band energies (6 atoms, 80 k-points, bands at 3 k-points): 29 s on 16 vCPUs (Intel Xeon).", "r²SCAN+rVV10 single point with independent-particle optics (6 atoms, 144 k-points, 90 bands, k·p interpolation between the k-points): 55 s on 4 vCPUs (AMD EPYC).", "r²SCAN+rVV10 single point with independent-particle optics (6 atoms, 144 k-points, 1 k-point for the optics, 16 empty bands): 28 s on 4 vCPUs (AMD EPYC).", "Together these used 13 vCPU-minutes."]}}